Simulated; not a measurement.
{"formula": "Ba4Sr4Ca5", "space_group": "I4/m", "property": "plasma frequency and Fermi velocity", "method": {"name": "r²SCAN", "program": "The DFT code and BoltzTraP2 26.3.1", "known_error": "In our tests on 28 metals, its plasma frequencies missed the measured ones by 13% in the median and were mostly too high, most of all in the magnets Fe and FeSn, at 1.7 and 2.6 times the measured."}, "notes": ["BoltzTraP2 interpolated the bands from 5226 irreducible k-points. The sums over the Fermi surface are at 300 K, without spin–orbit coupling. The plasma frequency is Drude's, unscreened. All electrons are taken to have one mean free path λ, which isn't calculated. Correlations that make electrons heavier are left out.", "These are the figures of the magnetic order that is given, and can change much with that order."], "caution": "The crystal's structure or ground state is in some doubt; see the notes after the results.", "structure": {"cell": {"a": 17.603, "c": 4.545}, "sites": [["Ba", "8h", 0.1479, 0.2329, 0], ["Sr", "8h", 0.0568, 0.633, 0], ["Ca", "2a", 0, 0, 0], ["Ca", "8h", 0.3268, 0.4587, 0]], "relaxed_in": "r²SCAN", "starting_structure": "a calculated one from the Alexandria database"}, "values": {"plasma_frequency_eV": 1.16, "rms_fermi_velocity_1e5_m_per_s": 1.96, "resistivity_times_mean_free_path_1e-16_ohm_m2": 82.6, "lowest_plasma_frequency_eV": 1.08, "highest_plasma_frequency_eV": 1.31, "resistivity_times_mean_free_path_along_best_axis_1e-16_ohm_m2": 62.2, "resistivity_times_mean_free_path_along_worst_axis_1e-16_ohm_m2": 98.7}, "ground_state": {"method": "r²SCAN", "program": "dft", "energy_above_hull_meV_per_atom": 17, "magnetic_order": "ferromagnetic"}, "notes_on_the_results": {"notes": ["The plasma frequency is 1.08 eV in the ab plane and 1.31 along c, with a root mean square of 1.16.", "The resistivity times λ is 98.7 × 10⁻¹⁶ Ω m² in the ab plane and 62.2 along c, with a harmonic mean of 82.6.", "The mean plasma frequency is 1.01 eV for the majority spin and 0.57 eV for the minority spin, which add in squares. In these sums the two spins have 0.42 and 0.31 states per eV and atom, with root-mean-square velocities of 2.24 and 1.48 × 10⁵ m/s. With one relaxation time, the current's spin polarisation is 51%, in favour of the majority spin.", "The remaining notes are on the crystal's structure and ground state.", "The crystal's relaxation moved far from the starting structure.", "DFT often gives a metal weak moments that the real one lacks, so this one's may not be real."]}, "run_times": {"this_property": ["r²SCAN single point with band energies, 17 runs (13 atoms, 160 k-points, spin-polarised): from 1.9 min (bands at 36 k-points) to 6.9 min (bands at 854 k-points) on 16 vCPUs (AMD EPYC), summing to 65 min.", "BoltzTraP2, band interpolation and Boltzmann transport, 5 runs (13 atoms): from 3 s (20 bands, 36 irreducible k-points) to 19 s (22 bands, 1,708 irreducible k-points) on 4 vCPUs (AMD EPYC), summing to 37 s.", "BoltzTraP2, band interpolation and Boltzmann transport (13 atoms, 22 bands, 5,226 irreducible k-points): 92 s on 32 vCPUs (AMD EPYC).", "Together these used 18 vCPU-hours."]}}